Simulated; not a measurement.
{"formula": "La3BiO7", "space_group": "Cmcm", "property": "Bader charges", "method": {"name": "r²SCAN, with Bader's analysis of the density", "program": "our DFT code", "known_error": "In our tests on over 100 crystals, our DFT code's and VASP's mean charges of an element differed by 0.01 e in the median, and by about 0.3 e at most, in perchlorates, where our DFT code's match a calculation with all the electrons."}, "notes": ["Sites are numbered by element in the order of the structure's list, and are given only where an element's atoms differ by 0.05 e or more.", "A Bader charge is not an oxidation state: in a salt it's usually smaller, and in an alloy it also counts how the atoms share the space.", "Our own script averages the atoms' charges, and gives any maximum of the density on a bond between two like atoms of a non-metal or metalloid to those atoms.", "The values leave out spin–orbit coupling.", "The remaining notes are on the crystal's structure and ground state.", "The gap in r²SCAN is typically 20 to 30% too narrow, by our tests."], "values": {"mean_charges_e": {"La": 2.16, "Bi": 2.6, "O": -1.3}, "charges_of_unlike_sites_e": {"O1": -1.37, "O2": -1.24, "O3": -1.39, "O4": -1.27}, "mean_basin_volumes_Å3": {"La": 18.8, "Bi": 13.0, "O": 15.2}}, "structure": {"cell": {"a": 7.856, "b": 11.202, "c": 7.997}, "sites": [["La", "4a", 0, 0, 0], ["La", "8g", 0.2358, 0.2641, 0.25], ["Bi", "4b", 0, 0.5, 0], ["O", "4c", 0, 0.1348, 0.25], ["O", "4c", 0, 0.4314, 0.25], ["O", "4c", 0, 0.8719, 0.25], ["O", "16h", 0.198, 0.3763, 0.5275]], "relaxed_in": "r²SCAN", "starting_structure": "a calculated one from the Alexandria database"}, "ground_state": {"method": "r²SCAN", "program": "our DFT code", "energy_above_hull_meV_per_atom": 0, "magnetic_order": "none"}, "run_times": {"this_property": ["Our DFT code, r²SCAN single point with Bader charges (22 atoms, 128 k-points): 24 s on 16 vCPUs (AMD EPYC)."]}}